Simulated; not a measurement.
{"formula": "CH6O8P2Pu", "space_group": "P2_1/c", "property": "magnetic ground state among collinear orders", "method": {"name": "r²SCAN+rVV10", "program": "dft", "known_error": "On compounds of Ce, Yb and the actinides in our tests, it told rightly whether a magnet has a net moment or is an antiferromagnet in 29 of 41, and gave moments to 30 of 43 that have no magnetic order."}, "notes": ["The moments are spins alone, and a site's is that within a sphere whose radius is about 0.4 of its atom's shortest bond.", "The values with spin–orbit coupling rest on a further run, with no atom moved and the spins started along c. All the others leave it out. A small change in an actinide's spin doesn't show that the coupling matters little.", "A partly filled 5f shell has several states in r²SCAN, and a calculation can end in one that is up to 0.1 eV per atom above the lowest, with another gap and another ranking of the magnetic orders.", "The moments on plutonium are the spins alone, without the orbital moment, which opposes the spin and is usually as large or larger. The real moments on plutonium, and their order, may be quite different, or they may vanish.", "r²SCAN puts the filled 5f levels of plutonium too high and the empty ones too low, so the real gap may be much wider than r²SCAN's, as it was by 1.5 to 2 eV in our tests of three dioxides."], "caution": "Some of these results are doubtful; see the notes after them.", "values": {"magnetic_order": "ferromagnetic", "kind_of_order_is_decided_in_this_method": false, "net_moment_μB_per_formula_unit": 4.0, "magnetisation_T": 0.27, "site_moments_μB": {"Pu": 3.55}, "with_spin_orbit": {"sizes_of_spin_moments_μB": {"Pu": 3.39}, "net_spin_moment_μB_per_formula_unit": 3.84}, "without_it_on_the_same_k_points": {"sizes_of_spin_moments_μB": {"Pu": 3.55}, "net_spin_moment_μB_per_formula_unit": 4.0}, "list_of_orders": [{"order": "parallel spins", "energy_meV_per_magnetic_atom": 0}, {"order": "spins opposed in none of the Pu–Pu pairs at 5.13 Å, none at 5.36 Å and half at 5.87 Å", "energy_meV_per_magnetic_atom": 0.4}, {"order": "spins opposed in none of the Pu–Pu pairs at 5.13 Å, all at 5.36 Å and none at 5.87 Å", "energy_meV_per_magnetic_atom": 0.5}, {"order": "spins opposed in none of the Pu–Pu pairs at 5.13 Å, half at 5.36 Å and half at 5.87 Å", "energy_meV_per_magnetic_atom": 0.7}, {"order": "spins opposed in all of the Pu–Pu pairs at 5.13 Å, all at 5.36 Å and all at 5.87 Å", "energy_meV_per_magnetic_atom": 0.7}]}, "structure": {"cell": {"a": 5.131, "b": 8.198, "c": 17.078, "beta": 104.67}, "sites": [["Pu", "4e", 0.2275, 0.169, 0.3709], ["H", "4e", 0.0775, -0.019, 0.8434], ["H", "4e", 0.2003, -0.0175, 0.9382], ["H", "4e", 0.2205, 0.7253, 0.5198], ["H", "4e", 0.3038, 0.5721, 0.5694], ["H", "4e", 0.3404, 0.1433, 0.1576], ["H", "4e", 0.396, 0.7234, 0.3817], ["C", "4e", 0.4445, 0.2543, 0.1477], ["P", "4e", 0.224, 0.1123, 0.578], ["P", "4e", 0.3924, 0.6616, 0.7551], ["O", "4e", 0.0235, 0.5718, 0.8915], ["O", "4e", 0.0777, 0.0392, 0.8929], ["O", "4e", 0.1626, 0.7202, 0.2177], ["O", "4e", 0.1441, 0.296, 0.9973], ["O", "4e", 0.2814, 0.4933, 0.7682], ["O", "4e", 0.3609, 0.6411, 0.5306], ["O", "4e", 0.3875, 0.5415, 0.0718], ["O", "4e", 0.4085, 0.1485, 0.7976]], "relaxed_in": "r²SCAN+rVV10", "starting_structure": "a measured one from the Crystallography Open Database"}, "ground_state": {"method": "r²SCAN+rVV10", "program": "dft", "energy_above_hull_meV_per_atom": 68}, "notes_on_the_results": {"notes": ["By their coarse meshes of k-points, the list's energies can be several meV off.", "The lowest orders that were compared lie within 1 meV per magnetic atom of each other, so in this method the crystal would order only below about 10 K, if at all, unless other pairs of spins couple more strongly.", "The magnetic order is undecided, since the lowest states are too close to rank with confidence. The values are for one of them.", "This is the lowest state found from 13 collinear starts. The list's distances and energies, per Pu, are from rougher runs with fewer k-points, on the structure relaxed from parallel spins. In the rougher runs, an opposed order at +1.2 meV per Pu has a gap in r²SCAN+rVV10 that is 0.10 eV wider than parallel spins'. The list leaves out further states, from +0.8 up."]}}